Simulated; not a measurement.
{"formula": "Cu2CdGeTeSe3", "space_group": "Cm", "property": "point defect", "of": {"defect": "Cu vacancy"}, "method": {"name": "r²SCAN+rVV10 supercell at one k-point, searched from several starting structures in PBEsol, corrected for its size, and set against HSE06's band edges", "program": "VASP 6.6.1, with our DFT code for the band edges and the permittivity, and pydefect 0.10.1 for the correction"}, "notes": ["The remaining notes are on the crystal's structure and ground state.", "The ground state's two gaps alone don't show whether spin–orbit coupling has inverted the bands.", "r²SCAN+rVV10 puts Cu's and Ag's filled d levels too high, so such a compound's gap is typically 0.6 to 1.1 eV too narrow, and can close."], "caution": "Some of these results are doubtful; see the notes after them.", "values": {"host_band_gap_eV": 0.8, "stable_charges": [0, -1], "transition_levels": [{"charges": "0/-1", "above_valence_band_eV": 0.04, "below_conduction_band_eV": 0.76, "kind": "shallow acceptor"}], "formation_energy_with_fermi_level_at_valence_band_top_eV": {"0": 0.48, "-1": 0.52}, "formation_energy_with_fermi_level_in_mid_gap_eV": 0.12, "growth_for_these_energies": {"favours_the_defect": "most", "chemical_potentials_from_elements_at_0_K_eV": {"Cu": -0.19}, "in_equilibrium_with": ["the phases into which the crystal would decompose, in its place", "solid CdSe from the Materials Project", "solid GeTe from Alexandria", "solid Cu₅Ge₂Se₇ (structure by analogy)", "solid Cu₃GeTe₄ (structure by analogy)", "solid Cd₂GeSe₄ (structure by analogy)"]}, "opposite_growth": {"chemical_potentials_from_elements_at_0_K_eV": {"Cu": -0.13}, "in_equilibrium_with": ["the phases into which the crystal would decompose, in its place", "elemental Ge", "solid GeTe from Alexandria", "solid Cu₃GeTe₄ (structure by analogy)"], "adds_to_formation_energy_eV": 0.06}}, "structure": {"cell": {"a": 8.29, "b": 8.259, "c": 6.937, "beta": 125.91}, "sites": [["Cu", "4b", 0, 0.2365, 0], ["Cd", "2a", 0.4921, 0, 0.4749], ["Ge", "2a", 0.978, 0, 0.4824], ["Te", "2a", 0.3632, 0, 0.7678], ["Se", "2a", 0.8868, 0, 0.7536], ["Se", "4b", 0.3545, 0.2704, 0.2157]], "relaxed_in": "r²SCAN+rVV10", "starting_structure": "a calculated one from the Open Quantum Materials Database"}, "ground_state": {"method": "r²SCAN+rVV10", "program": "our DFT code", "energy_above_hull_meV_per_atom": 17, "magnetic_order": "none"}, "notes_on_the_results": {"notes": ["Charges from +1 to −1 were calculated, in a supercell of 48 atoms whose images lie 10.8 Å apart. There, at one mean-value k-point, away from Γ, VASP relaxed six defect structures with PBEsol, and then, with r²SCAN+rVV10, the best at each charge that the defect held. A relaxation stops, often at its first step in the second functional, once it is predicted to gain under 4 meV more in the first or 8 meV in the second, and that gain is counted. One that runs out of steps may have up to 50 meV left. The size correction (after Kumagai and Oba) uses a static permittivity of 12.7 to 13.5 by axis, from our DFT code's perturbation theory with r²SCAN. That functional gives this crystal a direct gap of only 0.16 eV, so the permittivity is a rough one, from a coarse k-mesh that avoids the points of high symmetry.", "Aligned by the mean electrostatic potential, HSE06's valence-band top lies 0.48 eV below r²SCAN+rVV10's, and its conduction-band bottom 0.17 eV above r²SCAN+rVV10's, whose gap is 0.15 eV with the supercell's settings. These values leave out spin–orbit coupling, which narrows the ground state's gap by 0.07 eV. Unless it is said below, a deep level stays put while those edges move, so its depth changes by that edge's shift.", "The level (0/−1) is shallow: no deeper state of its hole was found by a search that began in PBEsol, and a hydrogen-like model with a calculated band mass of 0.51 free-electron masses binds it by roughly 0.041 eV.", "At a charge of −1, its 3 nearest Se (at first 2.40 Å away) move about 0.1 Å inwards, and its nearest Te (at first 2.54 Å away) moves about 0.25 Å inwards.", "These energies put the crystal 17 meV per atom above its competing phases of other formulas, which is within the functional's error, so it is taken as level with them, which narrows the chemical potentials' range or fixes them.", "With the Fermi level less than 0.28 eV below the conduction-band bottom its energy is below zero, so it would form until it had pushed the Fermi level back."], "on_the_method": {"known_error": "This sort of defect wasn't checked systematically, but donors' levels deeper than 0.1 eV were 0.4 eV from measured ones on average, and anion vacancies' 0.6 eV; formation energies were 0.5 eV off for Schottky and Frenkel pairs, nearly all in halides, and a like calculation of neutral oxygen vacancies was 0.8 eV off."}}, "run_times": {"this_property": ["Our DFT code, r²SCAN single point, 2 runs (8 atoms): 12 s (60 k-points) and 26 s (200 k-points) on 4 vCPUs (AMD EPYC).", "Our DFT code, r²SCAN single point with band energies (8 atoms, 128 k-points, bands at 172 k-points): 19 s on 16 vCPUs (AMD EPYC).", "Our DFT code, r²SCAN single point with band energies (8 atoms, 128 k-points, bands at 15 k-points): 20 s on 4 vCPUs (AMD EPYC).", "Our DFT code, HSE06 single point with band energies, 2 runs (8 atoms, 75 k-points): 2.6 min (bands at 5 k-points) and 2.8 min (bands at 3 k-points) on 16 vCPUs (AMD EPYC).", "Our DFT code, HSE06 single point (8 atoms, 75 k-points): 73 s on 16 vCPUs (AMD EPYC).", "Our DFT code, r²SCAN single point with band energies (8 atoms, 100 k-points, bands at 4 k-points): 16 s on 4 vCPUs (AMD EPYC).", "Our DFT code, r²SCAN DFPT permittivity and Born charges with their ground state (8 atoms, 45 k-points): 3.2 min on 16 vCPUs (AMD EPYC).", "Our DFT code, r²SCAN DFPT Γ-point phonons with their ground state (8 atoms, 45 k-points): 16 min on 16 vCPUs (AMD EPYC).", "pydefect, finite-size charge corrections, 5 runs: 2 to 3 s each on 4 vCPUs (AMD EPYC), summing to 11 s.", "Its runs, timed or not, include those on the perfect crystal, and any on an element, but not those behind its hull of competing phases."]}}